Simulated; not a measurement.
{"formula": "VOF3", "space_group": "P2_1/c", "property": "orbital make-up of the electronic states", "method": {"name": "r²SCAN+rVV10, with Löwdin's projections of the states", "program": "our DFT code", "known_error": "In our tests on 61 crystals, our DFT code and VASP agreed within 0.05 eV on a centre and 1 point on a share nine times in ten, but another choice of orbitals often changes a share by 10 to 60% of itself, and typically moves a centre by 0.1 eV, or by 0.3 for an early metal's d and 0.7 for a metal's p."}, "notes": ["Our DFT code projects the states on free atoms' orbitals, made orthogonal by Löwdin's method, and our own script averages over energy, so counts and shares are approximate.", "A shell's centre is the mean energy of the middle 80% of its filled states, over all its element's atoms, and its marks are the means around their 10% and 90% points. Its count includes its share of the bonds, so a formally empty shell has one too.", "What a shell has below the lowest energy that is counted, as in the 2s bands of N, O and F, is left out, so its count can be short.", "Energies are from the valence-band top, and states are counted down to −12 eV. A shell may have gaps between its marks, so its centre is a mean and needn't be a level. Weight in a distant band can pull a mark far out, and the centre too.", "The shares of the highest filled and the lowest empty state are means over any states that are degenerate with them. Those within 0.3 eV can differ, since a flatter band nearby can outweigh that state.", "The rest of the states lies in shells that aren't named, such as most elements' outer s, or in no orbital, as between the atoms. Most metals' empty p shells aren't projected on, so their neighbours' counts and shares take in part of that weight.", "The remaining notes are on the crystal's structure and ground state.", "In our tests on thirteen oxides of pentavalent V, the gap in r²SCAN was from 13% narrower than the measured one to 30% wider, and more often wider."], "structure": {"cell": {"a": 5.484, "b": 4.991, "c": 9.255, "beta": 91.19}, "sites": [["V", "4e", 0.1745, 0.0836, 0.3758], ["O", "4e", 0.3029, 0.1664, 0.9406], ["F", "4e", 0.0478, 0.2066, 0.2102], ["F", "4e", 0.1537, 0.6365, 0.0458], ["F", "4e", 0.4105, 0.6105, 0.8146]], "relaxed_in": "r²SCAN+rVV10", "starting_structure": "a measured one from the Crystallography Open Database"}, "values": {"filled_shells": {"V 3d": {"electrons_per_atom": 2.8, "centre_eV": -2.57, "lower_mark_eV": -4.2, "upper_mark_eV": -0.5}, "O 2p": {"electrons_per_atom": 4.3, "centre_eV": -0.87, "lower_mark_eV": -2.6, "upper_mark_eV": -0.1}, "F 2p": {"electrons_per_atom": 5.5, "centre_eV": -2.28, "lower_mark_eV": -4.0, "upper_mark_eV": -0.7}}, "shares_within_0.3_eV_of_the_valence_band_top_percent": {"O 2p": 52, "F 2p": 40, "V 3d": 8, "the rest": 1}, "shares_within_0.3_eV_of_the_conduction_band_bottom_percent": {"V 3d": 80, "F 2p": 18, "O 2p": 1, "the rest": 2}, "shares_of_the_highest_filled_state_percent": {"O 2p": 50, "F 2p": 43, "V 3d": 6, "the rest": 1}, "shares_of_the_lowest_empty_state_percent": {"V 3d": 82, "F 2p": 16, "the rest": 2}}, "ground_state": {"method": "r²SCAN+rVV10", "program": "our DFT code", "energy_above_hull_meV_per_atom": 0, "magnetic_order": "none"}, "run_times": {"this_property": ["Our DFT code, r²SCAN+rVV10 single point with density of states (20 atoms, 75 k-points, 660-point k-mesh for the density of states): 31 s on 16 vCPUs (AMD EPYC)."]}}